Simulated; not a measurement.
{"formula": "SrSeO4", "space_group": "P2_1/c", "property": "relaxed structure and ground state", "method": {"name": "r²SCAN+D3", "program": "dft", "in_general": "The crystal is relaxed with density functional theory in a plane-wave PAW code, using r²SCAN+D3, with spin. That is r²SCAN, a meta-GGA functional, with the D3(BJ) correction for dispersion forces. DFT starts from a learned potential's guess (PET-MAD or PET-OMat) where that lies near the starting structure, and from the starting structure too where the guess goes far. A few collinear magnetic orders are tried wherever a moment survives, and the relaxation keeps the starting symmetry unless such an order lowers it. All this is at 0 K, for perfectly ordered crystals, without zero-point energy, spin–orbit coupling or a Hubbard U. D3 adds an attraction between pairs of atoms, whose strength goes by their elements and their numbers of neighbours. It is used with Becke–Johnson damping and without its three-body term. D4 has one, but its pair terms differ too, since they depend on charges and have other fitted numbers. In the binding between layers, chains or molecules, that difference outweighed the triples in about half of 38 crystals that we compared. For some elements the pairs' strength can change abruptly with the number of neighbours, which put steps of up to 75 meV per atom in the energies of their measured crystals as we scaled the cells. Such steps turned up with Cr, Mn, Fe, Co, Ni, Ge, Mo, Tc, Ru, Pd, In, Sn, W, Re, Tl and Pb, though seldom with some of them."}, "values": {"volume_Å3_per_atom": 14.35, "density_g_per_cm3": 4.45, "formation_energy_eV_per_atom": -1.898, "band_gap_eV": 4.71, "least_direct_gap_eV": 4.72, "magnetic_order": "none"}, "structure": {"cell": {"a": 6.839, "b": 7.32, "c": 8.633, "beta": 127.15}, "sites": [["Sr", "4e", 0.176, 0.1571, 0.2785], ["Se", "4e", 0.3102, 0.6655, 0.1941], ["O", "4e", 0.1168, 0.6611, 0.6153], ["O", "4e", 0.1934, 0.5043, 0.2481], ["O", "4e", 0.3287, 0.611, 0.0183], ["O", "4e", 0.4073, 0.2156, 0.1228]], "relaxed_in": "r²SCAN+D3", "starting_structure": "a measured one from the Crystallography Open Database", "before_relaxation": {"space_group": "P2_1/c", "cell": {"a": 6.874, "b": 7.34, "c": 8.656, "beta": 127.08}, "sites": [["Sr", "4e", 0.1779, 0.1577, 0.2792], ["Se", "4e", 0.3078, 0.6651, 0.1936], ["O", "4e", 0.1158, 0.6625, 0.6154], ["O", "4e", 0.1932, 0.5052, 0.2484], ["O", "4e", 0.3257, 0.6094, 0.0192], ["O", "4e", 0.412, 0.2167, 0.1248]]}}, "measured": ["Measured at an unlisted temperature: a = 6.874 Å, b = 7.340 Å, c = 8.656 Å and β = 127.08° (Effenberger and Pertlik, Zeitschrift für Kristallographie, 1986; COD 9014342). The relaxed volume is 1.1% smaller. In the measured cell, the relaxed fractional coordinates put every atom within 0.03 Å of its measured place."], "notes_on_the_results": {"notes": ["Relaxed SrSeO₄: space group P2_1/c, 24 atoms in the primitive cell, 14.35 Å³ per atom, 4.45 g/cm³", "Neighbours: Sr has 9 O at 2.56 to 2.97 Å [1 more O at 3.27 Å]. Se has 4 O (2 at 1.64 and 2 at 1.65 Å) [SeO₄ tetrahedron, angles 104 to 114°]. O1 has 1 Se at 1.65 Å and 3 Sr (1 at 2.62, 1 at 2.71 and 1 at 2.97 Å). O2 has 1 Se at 1.64 Å and 2 Sr at 2.56 and 2.64 Å. O3 has 1 Se at 1.65 Å and 2 Sr at 2.57 and 2.74 Å. O4 has 1 Se at 1.64 Å and 2 Sr at 2.56 and 2.66 Å.", "Formation energy: −1.898 eV per atom, from fcc Sr (space group Fm-3m, ferromagnetic in r²SCAN+D3, unlike the real metal; the moments lower it by about 8 meV per atom), trigonal Se (space group P3_121) and O₂ molecules.", "Magnetism: no moments survive from a start with parallel spins.", "Band gap (r²SCAN+D3): 4.71 eV, indirect, from the zone-boundary point k = (0.5, 0, 0) to Γ. The least direct gap is 4.72 eV, at Γ. Here k is in the reciprocal axes of the conventional cell."]}, "run_times": {"this_calculation": ["The learned potential PET-MAD, first guess at the structure, which DFT may not use (24 atoms): 9 s on 4 vCPUs (Intel Xeon).", "r²SCAN+D3 single point, 2 runs (24 atoms): 6 s (120 k-points) and 16 s (36 k-points, spin-polarised) on 16 vCPUs (AMD EPYC).", "r²SCAN+D3 relaxation (24 atoms, 36 k-points, 6 steps): 23 s on 16 vCPUs (AMD EPYC).", "r²SCAN+D3 single point with band energies, 2 runs (24 atoms, 36 k-points): 7 s (bands at 21 k-points) and 10 s (bands at 89 k-points) on 16 vCPUs (AMD EPYC).", "s-dftd3, D3 dispersion energies at several volumes (24 atoms): 2 s on 4 vCPUs (AMD EPYC).", "Together these used 17 vCPU-minutes."]}}